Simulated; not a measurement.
{"series": "Ions by the loss of H from MH2(CO), in the gas", "what_changes": "the central atom, M", "about": "These values are gathered from the members' own records, and the series may have further members that aren't given here. A pair of members is compared in the methods that have both. The methods disagree on it if two put it in opposite orders, each by more than any stated margin, and it's otherwise too close to tell if one is within that margin. Signs are counted likewise. A percentage is null where the mean size is within the margin. Agreement between methods doesn't show that they're right.", "quantities": [{"quantity": "the threshold at 0 K of dissociative attachment, with the electron on what is lost, in eV", "methods_and_checks": ["A threshold is the least energy that an electron has to bring for the parts at rest, with no barrier or resonance calculated, and a negative one means that the step gives out energy. Single points in PySCF, in a triple-zeta basis with diffuse functions (quadruple zeta for CCSD(T)), on ωB97X-D3(BJ) structures, with a shared spin–orbit shift and, unless the value is vertical, zero-point energy. A member may never have been made. Each ion has the lowest form that any start reached. Other isomers weren't searched for, and may lie lower. Thresholds of attachment aren't checked against measurements."], "members": [{"member": "e⁻ + FeH2(CO) → FeH(CO) + H⁻", "note": "The methods disagree on the spin of FeH2(CO): the triplet is lower in r²SCAN-D4 and B2GP-PLYP-D3(BJ), by up to 0.25 eV. The relaxed FeH2(CO) is taken as the quintet in every method. In the reference determinant of B2GP-PLYP-D3(BJ), FeH(CO) is a mixture of spins (⟨S²⟩ is 4.07, against 3.75 for a pure quartet), which makes B2GP-PLYP-D3(BJ) less sure.", "ωB97M-V": 1.2, "PBE0-D3(BJ)": 1.1, "r²SCAN-D4": 0.92, "B2GP-PLYP-D3(BJ)": 0.93, "CCSD(T)": 1.14}, {"member": "e⁻ + RuH2(CO) → RuH(CO) + H⁻", "ωB97M-V": 2.09, "PBE0-D3(BJ)": 2.2, "r²SCAN-D4": 2.25, "B2GP-PLYP-D3(BJ)": 2.37, "CCSD(T)": 2.25}, {"member": "e⁻ + BH2(CO) → BH(CO) + H⁻", "ωB97M-V": 3.05, "PBE0-D3(BJ)": 3.11, "r²SCAN-D4": 3.01, "B2GP-PLYP-D3(BJ)": 3.3, "CCSD(T)": 3.17}, {"member": "e⁻ + SiH2(CO) → SiH(CO) + H⁻", "ωB97M-V": 2.2, "PBE0-D3(BJ)": 2.25, "r²SCAN-D4": 2.16, "B2GP-PLYP-D3(BJ)": 2.4, "CCSD(T)": 2.28}, {"member": "e⁻ + GeH2(CO) → GeH(CO) + H⁻", "ωB97M-V": 1.97, "PBE0-D3(BJ)": 2.01, "r²SCAN-D4": 1.92, "B2GP-PLYP-D3(BJ)": 2.16, "CCSD(T)": 2.07}, {"member": "e⁻ + SnH2(CO) → SnH(CO) + H⁻", "ωB97M-V": 1.82, "PBE0-D3(BJ)": 1.79, "r²SCAN-D4": 1.68, "B2GP-PLYP-D3(BJ)": 1.95, "CCSD(T)": 1.87}], "agreement": {"margin": 0.05, "all methods": {"on_each_member's_sign": {"agree": 6, "disagree": 0}, "on_each_pair's_order": {"agree": 14, "disagree": 1}}, "PBE0-D3(BJ) against ωB97M-V": {"on_each_member's_sign": {"agree": 6, "disagree": 0}, "on_each_pair's_order": {"agree": 14, "disagree": 0, "too_close_to_tell": 1}, "mean_difference": 0.0217, "mean_absolute_difference_as_percent_of_the_mean_size": 3.2, "mean_absolute_difference_in_changes_between_members_as_percent_of_their_mean_size": 12.7}, "r²SCAN-D4 against ωB97M-V": {"on_each_member's_sign": {"agree": 6, "disagree": 0}, "on_each_pair's_order": {"agree": 14, "disagree": 1}, "mean_difference": -0.065, "mean_absolute_difference_as_percent_of_the_mean_size": 5.8, "mean_absolute_difference_in_changes_between_members_as_percent_of_their_mean_size": 23.9}, "B2GP-PLYP-D3(BJ) against ωB97M-V": {"on_each_member's_sign": {"agree": 6, "disagree": 0}, "on_each_pair's_order": {"agree": 14, "disagree": 0, "too_close_to_tell": 1}, "mean_difference": 0.13, "mean_absolute_difference_as_percent_of_the_mean_size": 10.7, "mean_absolute_difference_in_changes_between_members_as_percent_of_their_mean_size": 29.7}, "CCSD(T) against ωB97M-V": {"on_each_member's_sign": {"agree": 6, "disagree": 0}, "on_each_pair's_order": {"agree": 14, "disagree": 0, "too_close_to_tell": 1}, "mean_difference": 0.075, "mean_absolute_difference_as_percent_of_the_mean_size": 4.6, "mean_absolute_difference_in_changes_between_members_as_percent_of_their_mean_size": 12.7}}}, {"quantity": "the threshold at 0 K of dissociative ionisation, in eV", "methods_and_checks": ["A threshold is the least energy that an electron has to bring for the parts at rest, with no barrier or resonance calculated, and a negative one means that the step gives out energy. Single points in PySCF, in a triple-zeta basis with diffuse functions (quadruple zeta for CCSD(T)), on ωB97X-D3(BJ) structures, with a shared spin–orbit shift and, unless the value is vertical, zero-point energy. A member may never have been made. Each ion has the lowest form that any start reached. Other isomers weren't searched for, and may lie lower. The check that follows covers only the members that are marked as within it. On 16 measured thresholds of dissociative ionisation (of halomethanes, three hydrides and three carbonyls), ωB97M-V is off by a mean of 0.25 eV (2.1%), which passes the limit of 3% that was set beforehand, as do its trends."], "members": [{"member": "e⁻ + FeH2(CO) → FeH(CO)⁺ + H + 2 e⁻", "note": "The methods disagree on the spin of FeH2(CO): the triplet is lower in r²SCAN-D4 and B2GP-PLYP-D3(BJ), by up to 0.25 eV. The relaxed FeH2(CO) is taken as the quintet in every method.", "ωB97M-V": 9.61, "PBE0-D3(BJ)": 9.57, "r²SCAN-D4": 9.92, "B2GP-PLYP-D3(BJ)": 9.44, "CCSD(T)": 9.65}, {"member": "e⁻ + RuH2(CO) → RuH(CO)⁺ + H + 2 e⁻", "ωB97M-V": 10.73, "PBE0-D3(BJ)": 10.8, "r²SCAN-D4": 11.08, "B2GP-PLYP-D3(BJ)": 11.03, "CCSD(T)": 11.02}, {"member": "e⁻ + BH2(CO) → BH(CO)⁺ + H + 2 e⁻", "ωB97M-V": 13.03, "PBE0-D3(BJ)": 13.09, "r²SCAN-D4": 13.14, "B2GP-PLYP-D3(BJ)": 12.94, "CCSD(T)": 13.02}, {"member": "e⁻ + SiH2(CO) → SiH(CO)⁺ + H + 2 e⁻", "ωB97M-V": 10.92, "PBE0-D3(BJ)": 11.21, "r²SCAN-D4": 11.43, "B2GP-PLYP-D3(BJ)": 10.94, "CCSD(T)": 11.0}, {"member": "e⁻ + GeH2(CO) → GeH(CO)⁺ + H + 2 e⁻", "ωB97M-V": 10.32, "PBE0-D3(BJ)": 10.5, "r²SCAN-D4": 10.75, "B2GP-PLYP-D3(BJ)": 10.32, "CCSD(T)": 10.43}, {"member": "e⁻ + SnH2(CO) → SnH(CO)⁺ + H + 2 e⁻", "ωB97M-V": 9.59, "PBE0-D3(BJ)": 9.62, "r²SCAN-D4": 9.8, "B2GP-PLYP-D3(BJ)": 9.49, "CCSD(T)": 9.61}], "agreement": {"margin": 0.05, "all methods": {"on_each_member's_sign": {"agree": 6, "disagree": 0}, "on_each_pair's_order": {"agree": 13, "disagree": 1, "too_close_to_tell": 1}}, "PBE0-D3(BJ) against ωB97M-V": {"on_each_member's_sign": {"agree": 6, "disagree": 0}, "on_each_pair's_order": {"agree": 14, "disagree": 0, "too_close_to_tell": 1}, "mean_difference": 0.0983, "mean_absolute_difference_as_percent_of_the_mean_size": 1.0, "mean_absolute_difference_in_changes_between_members_as_percent_of_their_mean_size": 9.8}, "r²SCAN-D4 against ωB97M-V": {"on_each_member's_sign": {"agree": 6, "disagree": 0}, "on_each_pair's_order": {"agree": 14, "disagree": 0, "too_close_to_tell": 1}, "mean_difference": 0.32, "mean_absolute_difference_as_percent_of_the_mean_size": 3.0, "mean_absolute_difference_in_changes_between_members_as_percent_of_their_mean_size": 12.5}, "B2GP-PLYP-D3(BJ) against ωB97M-V": {"on_each_member's_sign": {"agree": 6, "disagree": 0}, "on_each_pair's_order": {"agree": 13, "disagree": 1, "too_close_to_tell": 1}, "mean_difference": -0.00667, "mean_absolute_difference_as_percent_of_the_mean_size": 1.1, "mean_absolute_difference_in_changes_between_members_as_percent_of_their_mean_size": 13.0}, "CCSD(T) against ωB97M-V": {"on_each_member's_sign": {"agree": 6, "disagree": 0}, "on_each_pair's_order": {"agree": 13, "disagree": 0, "too_close_to_tell": 2}, "mean_difference": 0.0883, "mean_absolute_difference_as_percent_of_the_mean_size": 0.9, "mean_absolute_difference_in_changes_between_members_as_percent_of_their_mean_size": 8.4}}}, {"quantity": "the threshold at 0 K of dissociative attachment, with the electron on what remains, in eV", "methods_and_checks": ["A threshold is the least energy that an electron has to bring for the parts at rest, with no barrier or resonance calculated, and a negative one means that the step gives out energy. Single points in PySCF, in a triple-zeta basis with diffuse functions (quadruple zeta for CCSD(T)), on ωB97X-D3(BJ) structures, with a shared spin–orbit shift and, unless the value is vertical, zero-point energy. A member may never have been made. Each ion has the lowest form that any start reached. Other isomers weren't searched for, and may lie lower. Thresholds of attachment aren't checked against measurements."], "members": [{"member": "e⁻ + FeH2(CO) → FeH(CO)⁻ + H", "note": "The methods disagree on the spin of FeH2(CO): the triplet is lower in r²SCAN-D4 and B2GP-PLYP-D3(BJ), by up to 0.25 eV. The relaxed FeH2(CO) is taken as the quintet in every method. CCSD(T) is unsure, since its triples move it by 0.62 eV for this value. Its own record has more doubts.", "ωB97M-V": 1.12, "PBE0-D3(BJ)": 0.88, "r²SCAN-D4": 0.7, "B2GP-PLYP-D3(BJ)": 1.22, "CCSD(T)": 0.8}, {"member": "e⁻ + RuH2(CO) → RuH(CO)⁻ + H", "note": "The methods disagree on the spin of RuH(CO)⁻: the singlet is lower in r²SCAN-D4, by up to 0.35 eV. The relaxed RuH(CO)⁻ is taken as the triplet in every method. In the reference determinant of B2GP-PLYP-D3(BJ), RuH(CO)⁻ is a mixture of spins (⟨S²⟩ is 2.17, against 2.00 for a pure triplet), which makes B2GP-PLYP-D3(BJ) less sure.", "ωB97M-V": 1.84, "PBE0-D3(BJ)": 1.91, "r²SCAN-D4": 2.24, "B2GP-PLYP-D3(BJ)": 1.84, "CCSD(T)": 1.85}, {"member": "e⁻ + BH2(CO) → BH(CO)⁻ + H", "ωB97M-V": 2.76, "PBE0-D3(BJ)": 2.64, "r²SCAN-D4": 2.65, "B2GP-PLYP-D3(BJ)": 2.71, "CCSD(T)": 2.71}, {"member": "e⁻ + SiH2(CO) → SiH(CO)⁻ + H", "ωB97M-V": 1.54, "PBE0-D3(BJ)": 1.35, "r²SCAN-D4": 1.33, "B2GP-PLYP-D3(BJ)": 1.43, "CCSD(T)": 1.43}, {"member": "e⁻ + GeH2(CO) → GeH(CO)⁻ + H", "ωB97M-V": 1.5, "PBE0-D3(BJ)": 1.28, "r²SCAN-D4": 1.23, "B2GP-PLYP-D3(BJ)": 1.34, "CCSD(T)": 1.36}, {"member": "e⁻ + SnH2(CO) → SnH(CO)⁻ + H", "ωB97M-V": 1.45, "PBE0-D3(BJ)": 1.15, "r²SCAN-D4": 1.08, "B2GP-PLYP-D3(BJ)": 1.24, "CCSD(T)": 1.31}], "agreement": {"margin": 0.05, "all methods": {"on_each_member's_sign": {"agree": 6, "disagree": 0}, "on_each_pair's_order": {"agree": 12, "disagree": 0, "too_close_to_tell": 3}}, "PBE0-D3(BJ) against ωB97M-V": {"on_each_member's_sign": {"agree": 6, "disagree": 0}, "on_each_pair's_order": {"agree": 13, "disagree": 0, "too_close_to_tell": 2}, "mean_difference": -0.167, "mean_absolute_difference_as_percent_of_the_mean_size": 11.2, "mean_absolute_difference_in_changes_between_members_as_percent_of_their_mean_size": 23.8}, "r²SCAN-D4 against ωB97M-V": {"on_each_member's_sign": {"agree": 6, "disagree": 0}, "on_each_pair's_order": {"agree": 13, "disagree": 0, "too_close_to_tell": 2}, "mean_difference": -0.163, "mean_absolute_difference_as_percent_of_the_mean_size": 17.4, "mean_absolute_difference_in_changes_between_members_as_percent_of_their_mean_size": 52.5}, "B2GP-PLYP-D3(BJ) against ωB97M-V": {"on_each_member's_sign": {"agree": 6, "disagree": 0}, "on_each_pair's_order": {"agree": 12, "disagree": 0, "too_close_to_tell": 3}, "mean_difference": -0.0717, "mean_absolute_difference_as_percent_of_the_mean_size": 6.2, "mean_absolute_difference_in_changes_between_members_as_percent_of_their_mean_size": 22.2}, "CCSD(T) against ωB97M-V": {"on_each_member's_sign": {"agree": 6, "disagree": 0}, "on_each_pair's_order": {"agree": 13, "disagree": 0, "too_close_to_tell": 2}, "mean_difference": -0.125, "mean_absolute_difference_as_percent_of_the_mean_size": 7.5, "mean_absolute_difference_in_changes_between_members_as_percent_of_their_mean_size": 20.7}}}]}